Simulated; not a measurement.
{"material": "amorphous SiO₂/largely crystalline HfO₂ with an oxide layer of 50% Ag and 50% Sr, at 10.9×10¹⁴ cations/cm²", "family": "thinner and thicker dipole layers between amorphous silica and largely crystalline hafnia", "design": {"dopant": "Ag", "codopant": "Sr", "share": 50, "cations": 12}, "added_cations_1e14_per_cm2": {"Ag": 5.44, "Sr": 5.44}, "method": "Learned potentials made this structure. NEP89 quenched the two films, and PET-MAD relaxed them, and then, with every mass set to 25 u, melted the middle of the stack at 5000 K, held it at 3200 K for 4.5 ps, cooled it to 1400 K in 9 ps and then to 100 K, and relaxed it. r²SCAN at 500 eV (PAW, Γ point, dipole correction) then relaxed it for up to 12 steps, towards 0.12 eV/Å. Atoms tagged 0 stayed where the potentials put them, and those tagged 2 moved as one body. The undoped stacks' and crystalline oxides' values were calculated beforehand in the DFT code, with the same PAW files. A threshold shift is the vacuum step of a blank, which is the same stack with a layer of HfO₂, less this stack's. The blank's layer has as many cations as this one. What HSE06 adds to the blank is taken from a blank with eight. No cell was tested for whether bonds still join the silica to the hafnia.", "check_against_measurements": "At this dose the method failed its check. With La, Al and Y, mean shifts from the blank were 0.37 V off, where predicting no shift gives 0.29, though the three came out in the measured order. From the stack with no layer, which wasn't the check's zero, they were 0.20 V off. The measured values were interpolated or scaled from other doses, and the other elements and quantities are unchecked at this one. No measured shift was compared for Ag. Measured with Sr alone, in other stacks: the most negative of five caps of unknown dose (Kirsch et al., Applied Physics Letters, 2008), whose shifts were 0.25 to 0.6 V in size (Sivasubramani et al., VLSI Symposium 2007).", "limits": "There is no silicon channel, gate metal or fixed charge, and the layer was put at the interface by hand. The potentials have no explicit long-range electrostatics. PET-MAD's energies favour large dipoles more than r²SCAN's do, so it probably exaggerates differences between layers. The slab's free faces can set its gap. The melt's height is fixed by an assumed volume for each oxide, which the added thickness mostly repeats.", "note": "This is one small glass. Its step scatters from glass to glass by 0.6 to 1.2 V, depending on the layer, so only the mean of many is a prediction. A state's shares are as the DFT code divides it among the atoms, and another division would give other shares.", "zero_of_the_shifts": "The blank only adds HfO₂ to HfO₂, which should shift nothing, yet its vacuum step lies 0.41 ± 0.05 V from that of the stack with no layer, for an unknown cause. So the zero of these shifts is unsure by about that much, and those from the blank were mostly more negative than the measured ones.", "threshold_shift_of_all_cells_V": {"mean": -1.502, "standard_error": 0.084, "cells": 121, "mean_from_the_stack_with_no_layer": -1.075}, "r2SCAN": {"vacuum_step_hafnia_less_silica_eV": -0.531, "slab_gap_eV": 2.368, "highest_filled_state_shares": {"Si": 0.0, "O": 0.5, "Hf": 0.03, "Ag": 0.46, "Sr": 0.01}, "lowest_empty_state_shares": {"Si": 0.03, "O": 0.41, "Hf": 0.01, "Ag": 0.51, "Sr": 0.04}, "threshold_shift_V": -2.031, "largest_force_left_eV_per_angstrom": 0.102, "dopants": {"Ag": {"effective_coordination_number": 2.35, "oxygen_bond_angstrom": 2.224, "share_of_its_oxygens_on_Si": 0.43, "share_of_its_oxygens_on_Hf": 0.64}, "Sr": {"effective_coordination_number": 5.19, "oxygen_bond_angstrom": 2.536, "share_of_its_oxygens_on_Si": 0.5, "share_of_its_oxygens_on_Hf": 0.64}}, "Si_O_Si_bridges": 42, "oxygens_on_one_Si": 12, "O_O_bonds": 0}, "structure_from_the_learned_potentials": {"cell_angstrom": [10.5, 10.5, 30.0], "elements": "Si O O O O O Si Si Si O O Si O O O O Si O Si O O Si Si O O O Si O O Si O O Si Si O Si O Si O O Si Si Si O O O O O Si O O O O O O O O O Si O O O Si O Si O Si O O O Si O Hf Hf Hf O O O O O O O O O O O O Hf Hf Hf O O Hf Hf Hf O Hf Hf O Hf Hf O O O O O Hf O O O Hf Hf O Hf O O O Hf O Hf O O O O O O O O Hf O O O O O O Hf Hf Hf O Hf O O O O O Ag O Ag O Sr Sr O O Sr O O Sr Ag Ag Ag O Sr O Sr Ag", "tags": "111000101110100101011000000101000111100011001001010100101011011010010101222211222112211111121122212121211122111121112212211112222212212122211122111111111111111111111", "positions_angstrom": [[9.972, 6.75, 10.884], [9.155, 5.619, 9.973], [5.241, 9.418, 10.276], [1.648, 9.165, 5.719], [3.771, 7.743, 5.341], [7.476, 1.032, 5.982], [1.228, 4.38, 15.576], [8.667, 5.42, 8.396], [9.04, 10.274, 13.838], [1.478, 2.844, 15.173], [2.714, 5.001, 11.974], [5.131, 8.196, 6.128], [8.379, 8.846, 14.337], [7.151, 5.95, 8.276], [3.136, 3.356, 7.285], [8.566, 10.394, 12.233], [9.757, 3.975, 6.373], [8.374, 1.03, 14.566], [4.71, 3.02, 7.257], [3.645, 0.91, 10.154], [2.114, 4.067, 9.604], [0.182, 9.459, 6.335], [2.316, 7.725, 6.038], [6.136, 0.165, 8.005], [9.752, 8.157, 5.998], [8.655, 4.036, 7.562], [6.038, 0.501, 6.445], [2.501, 9.306, 11.038], [9.465, 2.635, 5.568], [2.597, 3.636, 11.129], [4.958, 1.707, 6.319], [1.26, 6.576, 5.618], [10.224, 6.617, 6.183], [3.939, 10.079, 11.064], [4.194, 3.161, 11.206], [4.77, 2.084, 10.176], [8.7, 6.873, 15.903], [5.891, 5.716, 7.287], [1.317, 1.88, 8.586], [0.708, 3.971, 7.09], [6.345, 10.41, 9.58], [2.748, 5.851, 13.326], [0.189, 0.71, 8.745], [9.818, 6.382, 7.754], [1.013, 7.034, 10.418], [0.458, 9.828, 7.911], [9.933, 0.17, 5.62], [6.169, 1.296, 10.529], [9.016, 1.282, 6.336], [1.659, 2.566, 11.847], [6.062, 6.858, 6.113], [10.287, 0.258, 10.251], [9.345, 1.273, 7.956], [4.539, 5.926, 8.178], [3.553, 7.272, 10.051], [2.402, 7.455, 7.648], [9.331, 8.241, 10.833], [9.585, 5.311, 5.445], [2.338, 7.68, 11.048], [2.182, 5.066, 16.744], [4.741, 8.423, 7.699], [4.347, 10.374, 12.604], [7.498, 7.716, 15.194], [5.104, 2.772, 8.801], [9.059, 9.818, 10.798], [5.697, 9.625, 5.622], [1.774, 3.389, 8.155], [10.013, 6.286, 12.422], [5.662, 4.224, 6.687], [4.088, 5.837, 14.202], [3.788, 7.325, 8.455], [7.838, 9.924, 9.755], [4.232, 4.524, 24.219], [7.732, 9.776, 24.237], [5.982, 1.859, 23.122], [7.732, 0.744, 22.844], [6.618, 6.854, 14.088], [0.009, 10.318, 17.465], [5.983, 8.482, 24.606], [4.233, 3.27, 22.634], [7.735, 8.525, 22.652], [9.12, 4.331, 20.584], [9.513, 7.025, 21.047], [5.98, 5.671, 24.651], [5.978, 0.425, 24.658], [3.673, 8.638, 18.597], [4.316, 3.036, 19.054], [8.677, 5.22, 17.237], [4.33, 7.813, 20.272], [1.913, 9.436, 17.636], [6.058, 6.946, 21.05], [4.232, 0.743, 22.837], [1.676, 5.782, 18.56], [0.653, 3.317, 20.517], [4.231, 9.778, 24.234], [0.731, 0.744, 22.838], [0.732, 4.525, 24.224], [7.814, 2.851, 20.04], [4.234, 8.523, 22.65], [10.149, 0.53, 19.286], [7.73, 4.523, 24.222], [6.386, 4.349, 20.412], [2.482, 0.428, 24.655], [2.453, 7.479, 21.025], [9.497, 1.843, 21.019], [0.359, 2.334, 18.825], [2.483, 7.113, 23.131], [9.478, 3.232, 24.597], [6.332, 1.578, 20.991], [1.38, 10.037, 19.803], [4.282, 4.308, 20.42], [0.563, 8.322, 20.558], [9.485, 8.484, 24.607], [7.837, 5.933, 20.52], [7.826, 6.428, 18.633], [2.186, 8.327, 16.048], [7.732, 5.999, 22.839], [9.481, 1.862, 23.126], [4.11, 6.016, 19.275], [9.483, 7.115, 23.132], [2.484, 5.672, 24.652], [8.04, 0.822, 19.163], [2.946, 0.561, 17.4], [10.124, 4.472, 15.886], [9.352, 9.554, 20.52], [2.483, 3.232, 24.59], [0.727, 3.271, 22.64], [9.483, 0.427, 24.659], [2.482, 1.861, 23.12], [7.731, 3.272, 22.637], [5.79, 9.427, 20.156], [9.482, 5.672, 24.652], [0.733, 5.996, 22.838], [4.952, 2.924, 14.73], [0.732, 8.522, 22.65], [7.421, 10.302, 20.807], [0.732, 9.778, 24.233], [5.982, 7.114, 23.13], [5.98, 3.23, 24.591], [5.802, 4.683, 14.474], [2.103, 4.706, 20.216], [1.005, 7.653, 18.687], [4.233, 5.997, 22.833], [2.482, 8.484, 24.604], [1.5, 5.443, 14.293], [5.663, 3.678, 17.55], [0.133, 10.136, 13.96], [10.449, 3.721, 12.591], [6.827, 3.877, 13.045], [2.097, 1.014, 13.651], [3.828, 0.784, 19.705], [10.402, 5.159, 18.425], [6.819, 4.88, 16.157], [4.276, 7.211, 16.548], [2.483, 7.352, 12.668], [8.11, 3.421, 18.106], [9.794, 1.972, 16.357], [8.302, 5.23, 12.819], [5.344, 8.481, 13.302], [3.917, 1.906, 16.206], [2.285, 2.156, 21.041], [6.378, 1.551, 13.25], [6.405, 8.354, 16.19], [0.257, 7.692, 14.66], [6.865, 8.52, 18.343]]}, "structure_after_r2SCAN": {"cell_angstrom": [10.5, 10.5, 30.0], "elements": "Si O O O O O Si Si Si O O Si O O O O Si O Si O O Si Si O O O Si O O Si O O Si Si O Si O Si O O Si Si Si O O O O O Si O O O O O O O O O Si O O O Si O Si O Si O O O Si O Hf Hf Hf O O O O O O O O O O O O Hf Hf Hf O O Hf Hf Hf O Hf Hf O Hf Hf O O O O O Hf O O O Hf Hf O Hf O O O Hf O Hf O O O O O O O O Hf O O O O O O Hf Hf Hf O Hf O O O O O Ag O Ag O Sr Sr O O Sr O O Sr Ag Ag Ag O Sr O Sr Ag", "tags": "111000101110100101011000000101000111100011001001010100101011011010010101222211222112211111121122212121211122111121112212211112222212212122211122111111111111111111111", "positions_angstrom": [[9.941, 6.746, 10.861], [9.128, 5.61, 9.962], [5.165, 9.426, 10.252], [1.648, 9.165, 5.719], [3.771, 7.743, 5.341], [7.476, 1.032, 5.982], [1.055, 4.504, 15.517], [8.667, 5.42, 8.396], [8.861, 10.3, 13.754], [1.256, 2.974, 15.048], [2.632, 4.989, 11.964], [5.131, 8.196, 6.128], [8.143, 8.896, 14.226], [7.151, 5.95, 8.276], [3.136, 3.356, 7.285], [8.434, 10.419, 12.143], [9.757, 3.975, 6.373], [8.21, 1.08, 14.448], [4.71, 3.02, 7.257], [3.605, 0.935, 10.072], [2.095, 4.055, 9.608], [0.182, 9.459, 6.335], [2.316, 7.725, 6.038], [6.136, 0.165, 8.005], [9.752, 8.157, 5.998], [8.655, 4.036, 7.562], [6.038, 0.501, 6.445], [2.414, 9.314, 10.879], [9.465, 2.635, 5.568], [2.559, 3.61, 11.14], [4.958, 1.707, 6.319], [1.26, 6.576, 5.618], [10.224, 6.617, 6.183], [3.838, 10.102, 10.991], [4.165, 3.156, 11.201], [4.745, 2.085, 10.166], [8.464, 6.948, 15.819], [5.891, 5.716, 7.287], [1.317, 1.88, 8.586], [0.708, 3.971, 7.09], [6.305, 10.395, 9.581], [2.633, 5.907, 13.27], [0.189, 0.71, 8.745], [9.818, 6.382, 7.754], [0.967, 7.008, 10.345], [0.458, 9.828, 7.911], [9.933, 0.17, 5.62], [6.128, 1.275, 10.531], [9.016, 1.282, 6.336], [1.651, 2.518, 11.854], [6.062, 6.858, 6.113], [10.239, 0.258, 10.234], [9.345, 1.273, 7.956], [4.539, 5.926, 8.178], [3.535, 7.248, 10.044], [2.402, 7.455, 7.648], [9.326, 8.247, 10.835], [9.585, 5.311, 5.445], [2.276, 7.691, 10.966], [1.96, 5.177, 16.715], [4.741, 8.423, 7.699], [4.177, 10.384, 12.546], [7.275, 7.719, 15.028], [5.104, 2.772, 8.801], [9.003, 9.813, 10.76], [5.697, 9.625, 5.622], [1.774, 3.389, 8.155], [9.963, 6.261, 12.384], [5.662, 4.224, 6.687], [3.976, 5.912, 14.138], [3.788, 7.325, 8.455], [7.789, 9.86, 9.703], [3.706, 4.558, 23.905], [7.206, 9.81, 23.924], [5.456, 1.893, 22.809], [7.206, 0.778, 22.531], [6.557, 6.805, 13.854], [-0.476, 10.344, 17.187], [5.458, 8.516, 24.293], [3.707, 3.304, 22.32], [7.21, 8.559, 22.338], [8.59, 4.371, 20.355], [8.996, 7.064, 20.756], [5.454, 5.705, 24.338], [5.453, 0.459, 24.345], [3.14, 8.673, 18.376], [3.863, 3.084, 18.766], [8.454, 5.284, 17.148], [3.835, 7.873, 20.041], [1.427, 9.472, 17.361], [5.546, 6.985, 20.75], [3.706, 0.777, 22.523], [1.423, 5.932, 18.529], [0.134, 3.458, 20.152], [3.705, 9.812, 23.92], [0.206, 0.778, 22.524], [0.206, 4.559, 23.911], [7.312, 2.882, 19.789], [3.708, 8.557, 22.337], [9.642, 0.568, 19.005], [7.204, 4.557, 23.909], [5.904, 4.396, 20.126], [1.956, 0.462, 24.341], [1.902, 7.45, 20.669], [8.987, 1.891, 20.697], [-0.026, 2.304, 18.545], [1.958, 7.147, 22.818], [8.952, 3.266, 24.284], [5.794, 1.613, 20.694], [0.868, 10.06, 19.504], [3.803, 4.285, 20.199], [0.012, 8.365, 20.249], [8.959, 8.518, 24.294], [7.323, 5.964, 20.272], [7.486, 6.497, 18.407], [1.845, 8.34, 15.826], [7.206, 6.033, 22.525], [8.955, 1.896, 22.813], [3.638, 6.06, 19.04], [8.957, 7.149, 22.819], [1.958, 5.706, 24.338], [7.514, 0.853, 18.878], [2.455, 0.588, 17.018], [9.959, 4.653, 15.815], [8.829, 9.593, 20.236], [1.957, 3.266, 24.276], [0.201, 3.305, 22.327], [8.957, 0.461, 24.345], [1.956, 1.895, 22.807], [7.205, 3.306, 22.324], [5.293, 9.451, 19.866], [8.956, 5.706, 24.339], [0.208, 6.03, 22.524], [4.792, 3.011, 14.65], [0.206, 8.556, 22.337], [6.907, 10.341, 20.526], [0.206, 9.812, 23.92], [5.457, 7.148, 22.817], [5.455, 3.264, 24.278], [5.706, 4.744, 14.326], [1.741, 4.733, 20.131], [0.441, 7.67, 18.378], [3.707, 6.031, 22.52], [1.956, 8.518, 24.291], [1.387, 5.54, 14.238], [5.373, 3.724, 17.353], [-0.05, 10.126, 13.867], [10.406, 3.55, 12.729], [6.741, 3.851, 12.946], [1.96, 0.929, 13.712], [3.287, 0.849, 19.406], [10.212, 5.002, 18.49], [6.688, 4.931, 15.998], [3.905, 7.225, 16.416], [2.402, 7.392, 12.579], [7.792, 3.472, 17.894], [9.591, 2.101, 16.167], [8.299, 5.109, 12.732], [5.172, 8.432, 13.175], [3.666, 1.954, 16.047], [1.778, 2.19, 20.74], [6.174, 1.565, 13.246], [6.068, 8.322, 15.915], [-0.036, 7.653, 14.506], [6.499, 8.692, 18.035]]}, "run_times": ["melt and quench of 2 cells with the learned potential PET-MAD, 64 runs (165 atoms): 2,866 to 7,043 s each on 4 vCPUs (AMD EPYC, Intel Xeon).", "r²SCAN relaxation, 124 runs (165 atoms): 115 to 1,288 s each on 16 vCPUs (AMD EPYC, Intel Xeon).", "HSE06 single point, 4 runs (165 atoms): 513 to 999 s each on 16 vCPUs (AMD EPYC, Intel Xeon)."]}